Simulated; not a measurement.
{"material": "Pd₃Sn on N-terminated diamond(001)", "family": "contacts to diamond", "design": {"semiconductor": "diamond", "face": "(001)", "contact": "Pd3Sn", "termination": "N"}, "name": "Pd₃Sn on N-terminated diamond(001)", "semiconductor": "diamond", "semiconductor_face": "(001)", "contact": "Pd3Sn", "contact_structure": "relaxed from COD 9004160", "contact_space_group": "Pm-3m", "spin": "none, so any magnetic order is left out", "terminating_element": "N", "segregated_element": null, "method": "Periodic cells of alternating semiconductor and contact, each with two interfaces and its own orientation of the contact, which takes the strain. The learned potential PET-MAD chose each cell's endings and arrangement. Our DFT code then relaxed all but the semiconductor's middle in r²SCAN (PAW, 480 eV). A barrier joins r²SCAN's Fermi level to the bulk's HSE06 band edges through the electrostatic potential in that middle, with spin–orbit coupling in the valence edge. It and the interface energy are means of the cell's two interfaces. The interface energy is against the bulk semiconductor and the strained contact, whose strain energy is the learned potential's, at the chemical potentials given, which are in the middle of any range that is left free, and against the pure element for any added atoms. That with no reservoir has each cell at the potentials that favour it least, of those that the two crystals allow. A relaxation has settled once its forces are under 0.12 eV/Å and the next step promises under 0.03 eV, or once they are under 0.35 eV/Å and two steps have gained under 0.03 eV.", "check_against_measurements": {"summary": "This method failed its comparison with measurements on such contacts. Against published hole barriers of 38 contacts on bare or terminated diamond, it was 0.62 eV off (root mean square), and 0.31 eV too high on average. The difference between two contacts or terminations was 0.66 eV off, which ties with the 0.67 eV of predicting none. Compounds and interface energies are unchecked. That comparison came before terminated faces were made to keep their order, and a rerun of most of those cases was no better. The calculated gap is 5.30 eV, against a measured 5.47 (as quoted by Baumann and Nemanich, Journal of Applied Physics 83, 2072, 1998). So these values are this method's, and aren't known to be a real contact's.", "properties": {}}, "notes": ["with one cell, the barrier is that of the arrangement found, and another search could give a different one", "every interface is clean and at 0 K; the search lets the outer 3 to 4 Å of each crystal mix, which for a reactive metal can take up most or all of the contact, as that may be only 11 Å thick", "the search is short and can miss the lowest arrangement, and the barriers have no image lowering or band bending", "the k-mesh is shifted to leave out the zone's centre, so states at a band's very edge aren't sampled; a negative barrier means that the Fermi level lies in the band, and its size is rough", "VASP supplied the band edges' small steps from the k-mesh to the true extrema, and the spin–orbit shift", "each face has one terminating atom for each of its outer atoms, and the search favoured arrangements that keep that layer on it under the contact"], "electron_barrier_eV": 3.42, "hole_barrier_eV": 1.87, "hse06_band_gap_eV": 5.3, "interface_energy_J_per_m2": 4.35, "interface_energy_with_no_reservoir_J_per_m2": 4.71, "values_are": "means over the cells", "cells_without_a_result": 0, "barrier_standard_error_eV": 0.17, "barrier_standard_error_is": "from the 0.17 eV by which such a contact's cells usually scatter", "chemical_potentials_against_the_elements_eV": {"C": 0.0, "Pd": -0.36, "Sn": -1.08}, "cells": [{"contact_face": "(100)", "contact_strains_percent": [-0.5, -0.5], "area_angstrom2": 31.7, "formula": "C90N10Pd20Sn8", "electron_barrier_eV": 3.42, "hole_barrier_eV": 1.87, "interface_energy_J_per_m2": 4.35, "k_mesh": [6, 6, 1], "largest_force_eV_per_angstrom": 0.299, "relaxation_settled": true, "thickest_mixed_layer_angstrom": 0.0, "contact_atoms": 28, "contact_atoms_over_3.6_angstrom_from_the_semiconductors": 20, "structure_from_the_learned_potential": {"lattice_angstrom": [[2.518, 5.035, 0.0], [-5.035, 2.518, 0.0], [2.492, 0.114, 32.937]], "species": ["Pd", "Pd", "Pd", "Pd", "Sn", "Pd", "Sn", "Pd", "N", "N", "N", "N", "N", "C", "C", "C", "C", "C", "C", "C", "C", "C", "C", "C", "C", "C", "C", "C", "C", "C", "C", "C", "C", "C", "C", "C", "C", "C", "C", "C", "C", "C", "C", "C", "C", "C", "C", "C", "C", "C", "C", "C", "C", "C", "C", "C", "C", "C", "C", "C", "C", "C", "C", "C", "C", "C", "C", "C", "C", "C", "C", "C", "C", "C", "C", "C", "C", "C", "C", "C", "C", "C", "C", "C", "C", "C", "C", "C", "C", "C", "C", "C", "C", "C", "C", "C", "C", "C", "C", "C", "C", "C", "C", "N", "N", "N", "N", "N", "Pd", "Sn", "Pd", "Sn", "Pd", "Pd", "Pd", "Pd", "Sn", "Sn", "Pd", "Pd", "Pd", "Pd", "Pd", "Pd", "Sn", "Sn", "Pd", "Pd"], "cartesian_positions_angstrom": [[0.608, 4.97, -12.996], [-1.859, 6.241, -12.936], [-3.156, 3.691, -12.776], [-0.65, 2.373, -12.746], [-1.309, 4.16, -10.96], [1.46, 3.538, -10.888], [0.201, 0.908, -10.681], [-2.694, 1.453, -10.597], [-1.255, 1.263, -8.889], [1.242, 3.743, -8.836], [-1.322, 6.308, -8.808], [-3.733, 3.755, -8.82], [-1.233, 3.795, -8.812], [-1.254, 2.52, -8.04], [1.244, 5.019, -8.052], [-3.779, 5.017, -8.027], [-3.778, 2.522, -8.004], [-1.266, 5.04, -8.009], [-0.003, 2.515, -7.113], [-2.514, 2.52, -7.109], [-0.0, 5.042, -7.112], [2.507, 5.041, -7.116], [-2.526, 5.032, -7.1], [-2.51, 1.258, -6.231], [-0.004, 3.778, -6.231], [-0.01, 1.259, -6.234], [-2.523, 6.295, -6.23], [-2.52, 3.779, -6.225], [-1.262, 3.781, -5.34], [-1.255, 6.292, -5.345], [-3.783, 3.773, -5.337], [1.253, 3.774, -5.339], [-1.261, 1.255, -5.332], [-3.778, 5.034, -4.451], [-1.258, 5.04, -4.451], [-3.773, 2.51, -4.45], [-1.262, 2.517, -4.447], [1.26, 5.031, -4.448], [0.0, 5.036, -3.561], [-2.518, 2.518, -3.561], [-2.518, 5.036, -3.561], [0.0, 0.0, -3.561], [0.0, 2.518, -3.561], [0.0, 6.294, -2.67], [-2.518, 3.777, -2.67], [-2.518, 6.294, -2.67], [0.0, 1.259, -2.67], [0.0, 3.777, -2.67], [1.259, 3.777, -1.78], [-1.259, 1.259, -1.78], [-1.259, 3.777, -1.78], [-1.259, 6.294, -1.78], [-3.777, 3.777, -1.78], [1.259, 5.036, -0.89], [-1.259, 2.518, -0.89], [-1.259, 5.036, -0.89], [-3.777, 2.518, -0.89], [1.259, 2.518, -0.89], [-2.518, 5.036, 0.0], [0.0, 0.0, 0.0], [0.0, 2.518, 0.0], [0.0, 5.036, 0.0], [-2.518, 2.518, 0.0], [-2.518, 6.294, 0.89], [0.0, 1.259, 0.89], [0.0, 3.777, 0.89], [-2.518, 1.259, 0.89], [-2.518, 3.777, 0.89], [-1.259, 3.777, 1.78], [-1.259, 6.294, 1.78], [-3.777, 3.777, 1.78], [1.259, 3.777, 1.78], [-1.259, 1.259, 1.78], [-1.259, 5.036, 2.67], [-3.777, 2.518, 2.67], [1.259, 2.518, 2.67], [1.259, 5.036, 2.67], [-1.259, 2.518, 2.67], [0.0, 2.518, 3.561], [0.0, 5.036, 3.561], [-2.518, 2.518, 3.561], [-2.518, 5.036, 3.561], [0.0, 0.0, 3.561], [-2.524, 6.291, 4.447], [-0.004, 3.783, 4.443], [0.001, 1.259, 4.446], [-2.518, 3.773, 4.45], [0.001, 6.291, 4.453], [-1.26, 3.78, 5.339], [1.256, 3.779, 5.337], [-3.778, 3.779, 5.343], [-1.253, 1.258, 5.336], [-1.268, 6.294, 5.333], [-1.263, 2.516, 6.212], [1.268, 5.039, 6.218], [-1.274, 5.043, 6.224], [-3.782, 2.509, 6.218], [1.257, 2.527, 6.222], [-0.001, 5.033, 7.112], [-2.521, 2.5, 7.122], [-0.003, 2.536, 7.134], [0.009, 0.014, 7.157], [-2.535, 5.035, 7.158], [-2.577, 3.749, 7.915], [-2.449, 1.241, 7.925], [-0.047, 3.797, 7.927], [0.007, 1.29, 7.938], [-2.525, 6.296, 8.0], [-1.091, 6.094, 9.706], [1.049, 4.124, 9.789], [-0.211, 1.495, 9.992], [-2.482, 3.388, 10.062], [-3.142, 5.167, 11.856], [-0.636, 3.84, 11.883], [-1.927, 1.293, 12.043], [-4.393, 2.569, 12.098], [-2.536, 3.181, 13.994], [1.251, 4.484, 14.006], [-1.309, 5.646, 14.014], [0.011, 2.007, 13.991], [-0.649, 3.824, 16.021], [-4.423, 2.566, 16.022], [-3.166, 5.086, 16.023], [-1.907, 1.306, 16.023], [-2.544, 3.165, 18.035], [1.24, 4.465, 18.05], [-1.308, 5.64, 18.056], [0.012, 2.003, 18.029]]}, "structure_relaxed_in_r2scan": {"lattice_angstrom": [[2.518, 5.035, 0.0], [-5.035, 2.518, 0.0], [2.462, 0.026, 32.954]], "species": ["Pd", "Pd", "Pd", "Pd", "Sn", "Pd", "Sn", "Pd", "N", "N", "N", "N", "N", "C", "C", "C", "C", "C", "C", "C", "C", "C", "C", "C", "C", "C", "C", "C", "C", "C", "C", "C", "C", "C", "C", "C", "C", "C", "C", "C", "C", "C", "C", "C", "C", "C", "C", "C", "C", "C", "C", "C", "C", "C", "C", "C", "C", "C", "C", "C", "C", "C", "C", "C", "C", "C", "C", "C", "C", "C", "C", "C", "C", "C", "C", "C", "C", "C", "C", "C", "C", "C", "C", "C", "C", "C", "C", "C", "C", "C", "C", "C", "C", "C", "C", "C", "C", "C", "C", "C", "C", "C", "C", "N", "N", "N", "N", "N", "Pd", "Sn", "Pd", "Sn", "Pd", "Pd", "Pd", "Pd", "Sn", "Sn", "Pd", "Pd", "Pd", "Pd", "Pd", "Pd", "Sn", "Sn", "Pd", "Pd"], "cartesian_positions_angstrom": [[0.641, 5.03, -13.049], [-1.854, 6.3, -13.001], [-3.136, 3.759, -12.845], [-0.626, 2.461, -12.842], [-1.294, 4.229, -11.006], [1.42, 3.47, -10.983], [0.179, 0.868, -10.801], [-2.638, 1.551, -10.805], [-1.255, 1.254, -8.879], [1.246, 3.741, -8.847], [-1.322, 6.306, -8.83], [-3.744, 3.749, -8.831], [-1.213, 3.798, -8.812], [-1.253, 2.512, -8.053], [1.248, 5.026, -8.06], [-3.779, 5.014, -8.044], [-3.776, 2.51, -8.024], [-1.256, 5.049, -8.023], [0.002, 2.512, -7.12], [-2.516, 2.512, -7.119], [0.008, 5.036, -7.112], [2.512, 5.038, -7.123], [-2.524, 5.033, -7.113], [-2.515, 1.257, -6.228], [0.006, 3.771, -6.234], [-0.003, 1.257, -6.233], [-2.525, 6.295, -6.237], [-2.518, 3.773, -6.236], [-1.256, 3.773, -5.344], [-1.259, 6.297, -5.341], [-3.777, 3.775, -5.336], [1.258, 3.777, -5.336], [-1.261, 1.259, -5.338], [-3.778, 5.038, -4.451], [-1.259, 5.034, -4.457], [-3.774, 2.516, -4.451], [-1.261, 2.517, -4.451], [1.258, 5.037, -4.45], [0.0, 5.036, -3.561], [-2.518, 2.518, -3.561], [-2.518, 5.036, -3.561], [0.0, 0.0, -3.561], [0.0, 2.518, -3.561], [0.0, 6.294, -2.67], [-2.518, 3.777, -2.67], [-2.518, 6.294, -2.67], [0.0, 1.259, -2.67], [0.0, 3.777, -2.67], [1.259, 3.777, -1.78], [-1.259, 1.259, -1.78], [-1.259, 3.777, -1.78], [-1.259, 6.294, -1.78], [-3.777, 3.777, -1.78], [1.259, 5.036, -0.89], [-1.259, 2.518, -0.89], [-1.259, 5.036, -0.89], [-3.777, 2.518, -0.89], [1.259, 2.518, -0.89], [-2.518, 5.036, 0.0], [0.0, 0.0, 0.0], [0.0, 2.518, 0.0], [0.0, 5.036, 0.0], [-2.518, 2.518, 0.0], [-2.518, 6.294, 0.89], [0.0, 1.259, 0.89], [0.0, 3.777, 0.89], [-2.518, 1.259, 0.89], [-2.518, 3.777, 0.89], [-1.259, 3.777, 1.78], [-1.259, 6.294, 1.78], [-3.777, 3.777, 1.78], [1.259, 3.777, 1.78], [-1.259, 1.259, 1.78], [-1.259, 5.036, 2.67], [-3.777, 2.518, 2.67], [1.259, 2.518, 2.67], [1.259, 5.036, 2.67], [-1.259, 2.518, 2.67], [0.0, 2.518, 3.561], [0.0, 5.036, 3.561], [-2.518, 2.518, 3.561], [-2.518, 5.036, 3.561], [0.0, 0.0, 3.561], [-2.518, 6.295, 4.446], [-0.002, 3.778, 4.45], [0.002, 1.262, 4.445], [-2.523, 3.776, 4.45], [-0.006, 6.292, 4.45], [-1.264, 3.783, 5.342], [1.262, 3.784, 5.34], [-3.781, 3.773, 5.348], [-1.254, 1.259, 5.344], [-1.267, 6.296, 5.338], [-1.263, 2.523, 6.219], [1.266, 5.037, 6.229], [-1.266, 5.042, 6.223], [-3.786, 2.51, 6.226], [1.25, 2.527, 6.22], [-0.005, 5.039, 7.127], [-2.525, 2.503, 7.136], [-0.003, 2.54, 7.148], [0.007, 0.002, 7.164], [-2.528, 5.038, 7.153], [-2.559, 3.758, 7.922], [-2.449, 1.242, 7.935], [-0.026, 3.802, 7.942], [0.009, 1.289, 7.948], [-2.528, 6.292, 7.986], [-1.136, 6.007, 9.903], [1.082, 4.173, 9.902], [-0.163, 1.569, 10.081], [-2.481, 3.329, 10.108], [-3.147, 5.103, 11.938], [-0.638, 3.806, 11.942], [-1.92, 1.265, 12.1], [-4.414, 2.534, 12.147], [-2.539, 3.168, 14.005], [1.24, 4.443, 14.024], [-1.299, 5.638, 14.041], [-0.003, 1.964, 14.028], [-0.655, 3.798, 16.024], [-4.431, 2.539, 16.024], [-3.173, 5.057, 16.024], [-1.914, 1.28, 16.023], [-2.55, 3.151, 18.027], [1.228, 4.426, 18.045], [-1.306, 5.631, 18.019], [-0.012, 1.955, 18.008]]}}], "notes_on_the_results": {"notes": ["the search could add or remove atoms at the chemical potentials given, as if from a reservoir, and the interface energy includes what that gained; had the two crystals been their only source, with pure elements left over, the same cells would give 4.71 J/m², or less if those elements reacted in turn"]}, "run_times": ["structure search with the learned potential PET-MAD (128 atoms): 1,065 s on 16 vCPUs (AMD EPYC).", "r²SCAN relaxation in our DFT code (128 atoms): 103 s on 16 vCPUs (AMD EPYC).", "r²SCAN single point in our DFT code (128 atoms): 279 s on 16 vCPUs (AMD EPYC)."]}